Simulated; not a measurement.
{"formula": "TiNbCP", "space_group": "P-6m2", "property": "relaxed structure and formation energy", "method": {"name": "r²SCAN", "program": "dft", "known_error": "On compounds other than oxides and halides in our tests, it missed measured formation enthalpies by 0.06 eV per atom and volumes by 1.6% on average. Its competing phases and elements may have used any of our builds. Put on one zero, their energies agreed within 0.13 meV per atom in nine of ten, but about one magnetic run in fifty ended in another state."}, "notes": ["A learned potential took the relaxation's first steps, and DFT finished it. No distortion of lower symmetry was looked for, except any that an order of spins or orbitals brings, so the crystal may be unstable against one.", "The hull is built from a list of measured and predicted phases of these elements, in the same method. Most of those were relaxed by a learned potential and then loosely by DFT, which in a few left the potential's cell as it was.", "In our tests the cohesive energies of 22 transition metals missed by 0.4 eV per atom on average, and a compound carries its elements' errors in proportion.", "The states at the Fermi level are averaged over about 0.1 eV.", "A label such as P1 counts that element's sites, in the structure's order.", "The formation energy is relative to ω-Ti (lower in r²SCAN than its usual form), bcc Nb, graphite and black P (measured enthalpies usually start from red P or else from white P, which lies higher).", "Our list of phases has no other structure of this formula, so none was compared."], "values": {"formation_energy_eV_per_atom": -1.051, "energy_above_hull_meV_per_atom": 0, "cohesive_energy_eV_per_atom": 6.58, "band_gap_eV": 0.0, "states_at_fermi_level_per_eV_per_atom": 0.22, "unenhanced_sommerfeld_coefficient_mJ_per_K2_per_mol_of_atoms": 0.53, "density_g_per_cm3": 5.84, "volume_Å3_per_atom": 13.06, "magnetic_order": "none", "dimensions_of_bonding": 3, "is_polar": false, "nearest_neighbours_Å": {"Ti–C": 2.17, "Nb–C": 2.24, "Ti–P": 2.51, "Nb–P": 2.55}, "neighbours": {"Ti": "3 C at 2.17 Å, 3 P at 2.51 Å, 3 Nb at 3.00 Å and 7 Ti (6 at 3.24 and 1 at 3.35 Å) [TiC₃P₃ octahedron, angles 80 to 96°]", "Nb": "3 C at 2.24 Å, 3 P at 2.55 Å, 3 Ti at 3.00 Å and 7 Nb (6 at 3.24 and 1 at 3.47 Å) [NbC₃P₃ octahedron, angles 79 to 94°]", "C": "3 Ti at 2.17 Å and 3 Nb at 2.24 Å", "P1": "6 Nb at 2.55 Å", "P2": "6 Ti at 2.51 Å"}, "lowest_mixture_of_other_formulas": [{"formula": "Ti5NbC6", "space_group": "C2/m", "share_of_atoms": 0.5, "formation_energy_eV_per_atom": -0.95, "structure_is_from": "Alexandria"}, {"formula": "NbP", "space_group": "I4_1md", "share_of_atoms": 0.417, "formation_energy_eV_per_atom": -1.107, "structure_is_from": "the Materials Project"}, {"formula": "TiP", "space_group": "P6_3/mmc", "share_of_atoms": 0.083, "formation_energy_eV_per_atom": -1.314, "structure_is_from": "the Materials Project"}], "energy_above_that_mixture_meV_per_atom": -5}, "structure": {"cell": {"a": 3.239, "c": 11.5}, "sites": [["Ti", "2g", 0, 0, 0.3545], ["Nb", "2h", "1/3", "2/3", 0.1509], ["C", "2i", "2/3", "1/3", 0.2579], ["P", "1a", 0, 0, 0], ["P", "1d", "1/3", "2/3", 0.5]], "relaxed_in": "r²SCAN", "before_relaxation": {"source": "a calculated one from the Open Quantum Materials Database", "space_group": "P-6m2", "cell": {"a": 3.24, "c": 11.559}, "sites": [["Ti", "2g", 0, 0, 0.3549], ["Nb", "2h", "1/3", "2/3", 0.1513], ["C", "2i", "2/3", "1/3", 0.2584], ["P", "1a", 0, 0, 0], ["P", "1d", "1/3", "2/3", 0.5]]}}, "notes_on_the_results": {"notes": ["Through its 3 C and 3 P, Ti shares a face with 1 Ti, edges with 6 Ti and 3 Nb, and corners with 6 Ti (Ti–P–Ti 136°) and 3 Nb. Through its 3 C and 3 P, Nb shares a face with 1 Nb, edges with 3 Ti and 6 Nb, and corners with 3 Ti and 6 Nb (Nb–P–Nb 137°).", "No lower state came from starting with parallel spins.", "Its electrons could fill whole bands, but these overlap the next by at least 0.71 eV."]}, "run_times": {"relaxation_and_ground_state": ["The learned potential PET-MAD, first guess at the structure, which DFT may not use (8 atoms): 14 s on 4 vCPUs (AMD EPYC).", "r²SCAN single point, 5 runs (8 atoms): from 7 s (363 k-points, light settings) to 13 s (1,125 k-points) on 4 vCPUs (AMD EPYC), summing to 49 s.", "r²SCAN relaxation (8 atoms, 576 k-points, 4 steps): 17 s on 4 vCPUs (AMD EPYC).", "r²SCAN single point with band energies (8 atoms, 576 k-points, bands at 184 k-points): 15 s on 4 vCPUs (AMD EPYC).", "Together these used 6.3 vCPU-minutes."]}}